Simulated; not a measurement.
{"formula": "Na2UO2(BO3)", "space_group": "Cmcm", "property": "surface energy and band edges", "of": {"face": "(1 1 0)", "termination": "O, with O at 0.87 Å beneath it as cut"}, "method": {"name": "r²SCAN+U (U = 1 eV on uranium) on a slab, with HSE06 for the band edges that are marked so", "program": "dft", "known_error": "Magnets with a gap are untested, and on ten faces of other crystals ionisation energies were on average 0.8 eV too low in r²SCAN and 0.4 eV off in HSE06, and up to 1.7 and 1.1 too low. No slab in those tests had a U."}, "notes": ["The slab was started in the crystal's magnetic order, and no other was tried at the face.", "The band edges are the crystal's own, and leave out the face's states in the gap.", "The moments are sizes, for each element's outermost atoms, however deep those lie. Each is within a sphere whose radius is about 0.4 of its atom's shortest bond, so a change in that bond at the face changes the value by that alone.", "The cut isn't flat, but goes round some atoms.", "The cut breaks 28.8 Na–O (2.55 to 2.86 Å) and 4.8 U–O (2.31 Å) bonds per nm², for the two new faces together.", "In the slab's middle, the orbitals that have a U started from the crystal's own filling. Near its faces they went on from a thinner slab's, which had started from that too. The free atoms were slightly shaken. The outer ions' other fillings weren't searched, and one may lie lower.", "The slab is bare and stoichiometric. A learned potential (PET-OMat) chose its cut and starting positions, from which r²SCAN+U relaxed it, with its middle held. A reconstruction may have been missed.", "The remaining notes are on the crystal's structure and ground state.", "The ground state's moments on uranium are the spins alone, without the orbital moments that spin–orbit coupling brings. The real moments on uranium, and their order, may be quite different, or they may vanish.", "In our tests on UO₂, CeO₂ and CeF₃, the gap in r²SCAN+U was about 1 to 3 eV too narrow (against the measured gaps in Chen and Kaltsoyannis, J. Phys. Chem. C 126, 11426, 2022; Lukens et al., Chemical Science, 2023; and Itoh et al., Journal of Luminescence, 2009).", "With spin–orbit coupling a gap in r²SCAN+U is usually too narrow, so it needn't be nearer the real one than the gap without.", "r²SCAN+U can choose the wrong magnetic order, or give one to a crystal that really has none."], "caution": "Some of these results are doubtful; see the notes after them.", "values": {"surface_energy_J_per_m2": 0.83, "ionisation_energy_eV": 4.9, "electron_affinity_eV": 2.8, "ionisation_energy_hse06_eV": 5.62, "electron_affinity_hse06_eV": 2.05, "gap_at_face_eV": 1.75, "empty_surface_states_below_conduction_bottom_eV": 0.36, "tensile_surface_stress_averaged_over_directions_N_per_m": 0.5, "outer_atoms_move_out_from_slab_middle_A": {"O": -0.25}, "moment_within_spheres_of_topmost_atoms_μB": {"U": 0.76}, "their_moment_within_spheres_in_the_crystal_μB": {"U": 0.78}}, "structure": {"cell": {"a": 9.941, "b": 6.626, "c": 6.972}, "sites": [["Na", "8e", 0.1873, 0, 0], ["U", "4c", 0, 0.356, 0.25], ["B", "4c", 0, 0.802, 0.25], ["O", "4c", 0, 0.0074, 0.25], ["O", "8f", 0, 0.3075, 0.5826], ["O", "8g", 0.1924, 0.3424, 0.25]], "relaxed_in": "r²SCAN+U (U = 1 eV on uranium)", "starting_structure": "a calculated one from the Open Quantum Materials Database", "slab": {"atoms": 54, "thickness_A": 16.5, "surface_cell": {"a": 5.97, "b": 6.97, "gamma": 90.0}}}, "ground_state": {"method": "r²SCAN+U", "program": "dft", "energy_above_hull_meV_per_atom": 0, "magnetic_order": "antiferromagnetic"}, "notes_on_the_results": {"notes": ["In HSE06 the crystal and the slab may have their open shells in different states, so its band edges are less sure.", "The values leave out spin–orbit coupling, which takes the crystal's gap from 2.11 to 1.88 eV, and can move both band edges.", "Another cut of this face gives 0.87 J/m²."]}, "run_times": {"this_property": ["The learned potential PET-OMat, first guess at the structure, which DFT may not use (18 atoms): 10 s on 4 vCPUs (AMD EPYC).", "The learned potential PET-OMat, screening and relaxations of candidate slabs, 3 runs (at most 96 atoms): from 2.8 min (1 face) to 10 min (12 faces) on 16 vCPUs (AMD EPYC), summing to 17 min.", "r²SCAN+U relaxation in a fixed cell, 13 runs (spin-polarised): from 2.2 min (18 atoms, 60 k-points, 5 steps) to 38 min (90 atoms, 9 k-points, cell with vacuum, 5 steps) on 16 vCPUs (AMD EPYC), summing to 3.3 h.", "r²SCAN+U single point, 3 runs (18 atoms, spin-polarised): from 66 s (4×4×4 k-mesh) to 78 s (60 k-points) on 4 vCPUs (AMD EPYC), summing to 3.7 min.", "r²SCAN+U single point, 15 runs (spin-polarised, cell with vacuum): from 45 s (36 atoms, 6 k-points) to 10 min (90 atoms, 12 k-points) on 16 vCPUs (AMD EPYC), summing to 44 min.", "r²SCAN+U single point with band energies, 2 runs (90 atoms, 12 k-points, bands at 20 k-points, spin-polarised, cell with vacuum): 11 to 13 min each on 32 vCPUs (AMD EPYC).", "r²SCAN+U single point with band energies (18 atoms, 45 k-points, bands at 1 k-point, spin-polarised): 46 s on 4 vCPUs (AMD EPYC).", "r²SCAN+U single point with band energies, 3 runs (54 atoms, spin-polarised, cell with vacuum): from 8.3 min to 11 min (both of those: 12 k-points, bands at 29 k-points) on 16 vCPUs (AMD EPYC), summing to 29 min.", "HSE06 single point with band energies, 2 runs (18 atoms, 45 k-points, bands at 3 k-points, spin-polarised): 2.9 to 3.0 min each on 16 vCPUs (AMD EPYC).", "PBEsol+U single point, 2 runs (18 atoms, 3×3×3 k-mesh, spin-polarised): 17 to 18 s each on 4 vCPUs (AMD EPYC).", "PBEsol+U search for the lowest filling of the orbitals (18 atoms, 3×3×3 k-mesh, spin-polarised, light settings): 49 s on 4 vCPUs (AMD EPYC).", "HSE06 single point, 5 runs (spin-polarised, cell with vacuum): from 20 min (36 atoms, 6 k-points) to 76 min (36 atoms, 9 k-points) on 16 vCPUs (AMD EPYC), summing to 3.9 h.", "Together these used 153 vCPU-hours.", "These runs were for 5 cuts of its faces together."]}}